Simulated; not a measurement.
{"formula": "ZnGe13Si17P", "space_group": "Pm", "property": "orbital make-up of the electronic states", "method": {"name": "r²SCAN, with Löwdin's projections of the states", "program": "our DFT code", "known_error": "In our tests on 61 crystals, our DFT code and VASP agreed within 0.05 eV on a centre and 1 point on a share nine times in ten, but another choice of orbitals often changes a share by 10 to 60% of itself, and typically moves a centre by 0.1 eV, or by 0.3 for an early metal's d and 0.7 for a metal's p."}, "notes": ["Our DFT code projects the states on free atoms' orbitals, made orthogonal by Löwdin's method, and our own script averages over energy, so counts and shares are approximate.", "A shell's centre is the mean energy of the middle 80% of its filled states, over all its element's atoms, and its marks are the means around their 10% and 90% points. Its count includes its share of the bonds, so a formally empty shell has one too.", "In our tests against measurement (in arXiv:1505.05245 and arXiv:2007.11150), r²SCAN put the d states of Zn and Cd 1.6 to 3.2 eV too high.", "Energies are from the Fermi level, and states are counted down to −17 eV. A shell may have gaps between its marks, so its centre is a mean and needn't be a level. Weight in a distant band can pull a mark far out, and the centre too.", "Densities of states are of both spins, and are converged to about 5%, except beside narrow peaks and in dips. Those at the Fermi level are averaged over about 0.1 eV, so beside a steep edge they take in its tail.", "The rest of the states lies in shells that aren't named, such as most elements' outer s, or in no orbital, as between the atoms. Most metals' empty p shells aren't projected on, so their neighbours' counts and shares take in part of that weight."], "values": {"filled_shells": {"Zn 3d": {"electrons_per_atom": 9.9, "centre_eV": -6.85, "lower_mark_eV": -7.2, "upper_mark_eV": -6.3}, "Ge 4s": {"electrons_per_atom": 1.3, "centre_eV": -9.24, "lower_mark_eV": -11.9, "upper_mark_eV": -4.9}, "Ge 4p": {"electrons_per_atom": 2.7, "centre_eV": -3.63, "lower_mark_eV": null, "upper_mark_eV": -1.3}, "Si 3p": {"electrons_per_atom": 2.8, "centre_eV": -3.73, "lower_mark_eV": null, "upper_mark_eV": -1.2}, "P 3p": {"electrons_per_atom": 4.0, "centre_eV": -3.17, "lower_mark_eV": -7.1, "upper_mark_eV": -0.8}}, "states_at_the_fermi_level_per_eV_per_atom": 0.12, "mean_states_per_eV_per_atom_in_ranges_from_the_fermi_level": {"−1.5 to 0 eV": 0.27, "−0.3 to 0 eV": 0.18, "0 to 0.3 eV": 0.088, "0 to 1.5 eV": 0.088}, "shares_at_the_fermi_level_percent": {"Si 3p": 55, "Ge 4p": 25, "P 3p": 7, "Ge 4s": 1, "Zn 3d": 1, "the rest": 10}, "states_at_the_fermi_level_per_eV_per_atom_of_its_element": {"Zn 3d": 0.048, "Ge 4s": 0.004, "Ge 4p": 0.076, "Si 3p": 0.13, "P 3p": 0.26}}, "structure": {"cell": {"a": 5.54, "b": 3.914, "c": 31.138, "beta": 90.11}, "sites": [["Zn", "1a", -0.0094, 0, 0.0001], ["Ge", "1a", 0.0187, 0, 0.6235], ["Ge", "1a", 0.0247, 0, 0.8764], ["Ge", "1a", 0.0302, 0, 0.1223], ["Ge", "1a", 0.266, 0, 0.4358], ["Ge", "1a", 0.2691, 0, 0.6885], ["Ge", "1b", 0.5162, 0.5, 0.1855], ["Ge", "1b", 0.512, 0.5, 0.9387], ["Ge", "1b", 0.528, 0.5, 0.4356], ["Ge", "1b", 0.53, 0.5, 0.688], ["Ge", "1b", 0.7676, 0.5, 0.1209], ["Ge", "1b", 0.7751, 0.5, 0.2498], ["Ge", "1b", 0.7776, 0.5, 0.5007], ["Ge", "1b", 0.7805, 0.5, 0.753], ["Si", "1a", 0.0179, 0, 0.3722], ["Si", "1a", 0.0281, 0, 0.5001], ["Si", "1a", 0.027, 0, 0.2496], ["Si", "1a", 0.031, 0, 0.7527], ["Si", "1a", 0.2632, 0, 0.9407], ["Si", "1a", 0.2659, 0, 0.1872], ["Si", "1a", 0.2744, 0, 0.3116], ["Si", "1a", 0.2774, 0, 0.5615], ["Si", "1a", 0.2732, 0, 0.0591], ["Si", "1a", 0.2806, 0, 0.8138], ["Si", "1b", 0.5187, 0.5, 0.5626], ["Si", "1b", 0.51, 0.5, 0.0581], ["Si", "1b", 0.5178, 0.5, 0.3119], ["Si", "1b", 0.5222, 0.5, 0.8154], ["Si", "1b", 0.7684, 0.5, 0.6238], ["Si", "1b", 0.7733, 0.5, 0.8766], ["Si", "1b", 0.7753, 0.5, 0.3723], ["P", "1b", 0.7583, 0.5, 0.0006]], "relaxed_in": "r²SCAN", "starting_structure": "a calculated one from the Open Quantum Materials Database"}, "ground_state": {"method": "r²SCAN", "program": "our DFT code", "energy_above_hull_meV_per_atom": 41, "magnetic_order": "none"}, "notes_on_the_results": {"notes": ["Part of Ge 4p lies far down, among the s bands, which pull its lower mark down to −8.8 eV, so that isn't given as a value.", "Part of Si 3p lies far down, among the s bands, which pull its lower mark down to −8.8 eV, so that isn't given as a value.", "Within 1.5 eV of the Fermi level the density of states, per eV and atom and averaged over about 0.1 eV, is highest (0.52) at the lower end of that range. Unaveraged, it is under 0.002, as in a gap or a very light band, from about +0.44 to +0.79 eV.", "The remaining notes are on the crystal's structure and ground state.", "The ground state's Fermi level lies about 0.4 eV below a gap of about 0.3 eV, with 1 hole between them for every 32 atoms."]}, "run_times": {"this_property": ["Our DFT code, r²SCAN single point with density of states (32 atoms, 189 k-points, 612-point k-mesh for the density of states): 4.3 min on 16 vCPUs (AMD EPYC)."]}}